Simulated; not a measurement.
{"title": "A matched pair for the selective deposition of Ru: Ru(tmm)(CO)₃, with SiMe₂(nOct)(NMe₂) as the inhibitor, on Ru(0001) and on SiO₂", "precursor": "Ru(tmm)(CO)₃ [tricarbonyl(trimethylenemethane)ruthenium]", "inhibitor": "SiMe₂(nOct)(NMe₂) [(dimethylamino)dimethyl(octyl)silane]", "co-reactant": "H₂ [hydrogen]", "series": ["Selective deposition: Ru(tmm)(CO)₃ [tricarbonyl(trimethylenemethane)ruthenium], after each inhibitor, on two surfaces. The first is bare Ru(0001), and the second is amorphous SiO₂ with 4.1 OH per nm²"], "method": "Plane-wave PAW DFT, on periodic slabs. Learned potentials quenched any glass and proposed the poses and paths, and r²SCAN+rVV10 refined the lowest, so it gives the structures, bond lengths and charges. The other functionals' energies are single points on those structures, with hybrids only where the slab has a gap. A lower pose or path may exist, and only a few sorts of first reaction were searched. On a layer those were up to three sorts at what is left of the surface, and one attack on the inhibitor.", "known_errors": "Such calculations failed our test of whether they predict a measured selectivity. A kinetic rule, which we fixed beforehand, turned their energies into a call of growth on one surface, on the other, or with no selectivity. It was right for 22 of 50 published cases (44%), where always saying “no selectivity” is right for 25. Of the 25 selective cases it got 6 and had 3 backwards, and it called 9 of the other 25 selective. Where all the functionals agreed it was right for 19 of 38. On 24 further cases it got 11, as does that same guess. This tests the slabs, the energies and that rule together, and says nothing of any one energy's accuracy. The simpler comparisons of rates that are given here weren't tested themselves, and neither they nor the methods' agreement should be read as a forecast of whether or where a film grows. Each surface is one small, ideal patch, which is taken to stay as it is. A rate is that of the most reactive site that was found, however scarce, so a face with few such sites can seem as reactive as one with many. Steps, grain boundaries, dirt, later reactions, the precursor's decomposition in the gas and the growth of nuclei are left out, so a ratio of first steps' rates isn't a film's selectivity. This method's transition states missed our check against measurements: r²SCAN+rVV10 put 18 of 19, mostly of small molecules on silicon and metals, lower against the gas than experiments do, and was off by 0.38 eV on average (76% of their mean size, or 3.7 decades in a rate at 250 °C), and rev-vdW-DF2 by 0.30 eV (59%). A second check judged r²SCAN+rVV10's mean errors by pass marks that we fixed beforehand. Its measurements are mostly of small molecules, and its desorptions mostly of weakly bound ones, near 200 K. The 55 free-energy barriers to desorption from metals were 22% off, mostly too high, which passes, but is no better than guessing one value for all (rev-vdW-DF2 was 30% off, mostly too low, and misses). Without Au and Ag r²SCAN+rVV10's error is 32%, which would miss. The 31 on bare oxides and graphite were 18% off, which passes (rev-vdW-DF2 was 29% off, and misses). The 20 prefactors of desorption were 1.5 decades off, mostly too high, which only just passes, but is no better than guessing one value for all. The 16 free-energy barriers to a first reaction on metals were 26% off, mostly too low, which misses (rev-vdW-DF2 was 26% off, mostly too low, and misses). The 14 free-energy barriers to a layer's decomposition on metals were 51% off, mostly too high, which misses, and is no better than guessing one value for all (rev-vdW-DF2 was 50% off, and misses). The worst was four times too high, in a perfect layer that left its fragments no free site, and 3 more layers gave no value. The 10 chances that a precursor reacts at a collision were 4.2 decades off, too high in 8, which misses, and is no better than guessing one value for all (rev-vdW-DF2 was 4.0 decades off, too high in 8, and misses). About half of those references are our estimates from the dose that saturates a face, whereas the calculation is for its best site. The 12 chances that H₂ or CH₄ reacts at a collision with a metal were 1.6 decades off, too high in 12, which passes (rev-vdW-DF2 was 1.0 decades off, too high in 10, and passes). The 43 full layers' densities were 27% off, which misses. On metals the outcome was right for 42 of 43 molecules that react on heating, and 18 of 27 that leave whole, which misses. Another 5 of its slowest cases hadn't ended. No rate was checked for a precursor of Mo, Ru or Hf, on a native oxide, or for any precursor on a layer. The SiO₂ slab isn't in its lowest form. The values here count from the slab as it was prepared, unless they say otherwise.", "definitions": "Energies are electronic ones, in eV, with no zero-point term. A binding energy, a top and a reaction energy count from the surface and the molecule apart, and are negative where they lie lower. A reaction's top is its highest saddle, or what stands in for one, and its products may lie higher still. Its barrier is that top above the whole molecule's bound state, as it's given. No barrier was searched between that state and the gas or a path's start, so the desorption barrier is taken as the binding's size. A reaction's values are those of the site where its path was followed, and its product may lie lower at another. A table of the fastest reaction's rates takes each method's own fastest at each temperature. But on a layer each reaction's way in from the gas was followed too, and gives the top where it's the harder step. A layer's loss counts from the intact layer, with any co-reactant apart. It's that of one of the better-held molecules, so a weaker one may go sooner, and the last ones later. A method that has no value for it is given r²SCAN+rVV10's in the fates. Those and the uptakes are a freshly dosed layer's, before any co-reactant. A star marks what is bound to the surface, and ·H a molecule or ligand that has taken up a hydrogen.", "rates": {"about": "Rates are by transition-state theory, from each named method's energies on r²SCAN+rVV10's structures, with a value for each temperature. The spread is the range of the methods' logarithms. rev-vdW-DF2 and optB88-vdW are close kin, so their agreement shows little. Gases are ideal, with their translation, rigid rotation, symmetry number and spin. Calculated vibrations are r²SCAN+rVV10's harmonic ones, of the whole molecule and of the surface's light atoms that it engages. A small imaginary one counts as real, and any under 50 cm⁻¹ is raised to that. Estimated vibrations come from a rule of ours, which turns a gas's rigid motions into soft vibrations and is fitted to calculated ones, so their prefactors are only typical ones. On 919 calculated states, most of them outside that fit, it misses the free energy's thermal part by 12% on average (about 13-fold in a rate at 280 °C), and by far more with bulky ligands, so it's shifted to match a like calculated state where there is one. For a bulky precursor that is bonded or reacting on an insulator's layer, that shift instead comes from fits of ours to how tightly its structure is held, made on about 4,000 calculated states. With each face left out in turn, they miss those states' thermal part by 5% on average (about threefold in a rate at 250 °C). They're less sure in the most crowded states, and at a top that is no saddle. On a conductor's layer the same fits are used, and are less sure, since they were made on insulators. They're corrected there by half of their mean miss on the clean face, for that precursor or else for others. Every site is taken to cover 0.2 nm², to match the calculated one, to ignore its neighbours and to trap each molecule that strikes it while it's empty. Desorption follows from that by detailed balance. “At once” marks a constant over kT/h, about 10¹³ s⁻¹, where this theory fails and no spread is given. A reaction's rate is how fast an unreacted site is converted for good, if that were its only reaction. A product can fall back until its by-product leaves, or until a further step uses it up, which is assumed to take a second. Only the time that a site spends unreacted is counted, unless a reaction's note says otherwise, so a rate can exceed that step's. A layer's group that leaves as a molecule counts as lost only once it's in the gas. An H atom that splits off an arriving molecule on a metal is assumed not to return. The rate includes the wait for a molecule, so it can't exceed the collisions, and methods that all reach that limit may still differ on the barrier. Tunnelling, other conformers and a weakly bound molecule's free gliding are left out, so the spread isn't the whole error. These are single steps on an ideal face, and not rates of growth.", "celsius": [150, 250, 350], "pressures_Pa": {"precursor": 10, "inhibitor": 100, "co-reactant": 100}}, "surfaces": {"Ru(0001)": {"is": "bare Ru(0001)", "work_function_eV": {"r²SCAN+rVV10": 5.15}}, "SiO₂": {"is": "amorphous SiO₂ with 4.1 OH per nm²", "note": "This is one patch of 1.5 nm² of one glass, whose sites differ from each other and from other patches'. It has strained small rings, and hollows about 5 Å deep.", "its_form_here": "These are the values of another form of the surface, 0.02 eV below the prepared one in r²SCAN+rVV10, to which it relaxed once a molecule was taken off.", "slab's_band_edges_from_the_vacuum_eV": {"r²SCAN+rVV10": {"highest_filled": -7.92, "lowest_empty": -1.73}, "HSE06-D3(BJ)": {"highest_filled": -8.86, "lowest_empty": -1.55}}}}, "precursor_on_the_clean_surfaces": {"Ru(0001)": {"doubts": ["Some of these results are doubtful; see the notes after them."], "whole_molecule": {"held_by": "10 bonds between its C and the face's Ru, 3 bonds between its Ru and the face's Ru and 1 bond between its O and the face's Ru", "shortest_distances_Å": {"its C to the face's Ru": 2.0, "its Ru to the face's Ru": 2.66, "its O to the face's Ru": 2.19}, "its_most_stretched_bond": "Ru–C, by 61%", "bader_charge_of_the_bound_molecule_e": -1.39, "binding_energy_eV": {"r²SCAN+rVV10": -4.17, "rev-vdW-DF2": -3.54, "optB88-vdW": -3.2, "spread": "0.97 eV (23%)"}, "vibrations": "calculated", "desorption": {"log10_prefactor_per_second_at_250_C": 18.9, "log10_rate_constant_per_second": {"r²SCAN+rVV10": [-32.3, -22.5, -15.8], "rev-vdW-DF2": [-24.7, -16.3, -10.7], "optB88-vdW": [-20.7, -13.1, -8.0], "spread": [11.6, 9.4, 7.8]}}}, "fastest_reaction_by_r²SCAN+rVV10_at_250_C": {"equation": "Ru(tmm)(CO)₃ → C₇H₅O₃Ru* + H*, by C–H scission", "doubts": ["Its top is the highest structure on the lowest way through all that DFT's search calculated, and may be no true saddle.", "Some of these results are doubtful; see the notes after them."], "sort": "scission of one of its C–H bonds", "lengths_at_its_top_Å": {"C–H, parting": 1.57}, "bader_charge_of_the_gas's_atoms_at_its_end_e": -1.74, "reaction_energy_eV": {"r²SCAN+rVV10": -4.55, "rev-vdW-DF2": -3.88, "optB88-vdW": -3.49, "spread": "1.06 eV (23%)"}, "vibrations": "calculated", "log10_prefactor_per_second_at_250_C": 13.1, "notes_on_the_results": {"doubts": ["An approximate top stands in for its transition state, so its rate is rough."]}}, "other_reactions": [{"equation": "Ru(tmm)(CO)₃ → Ru(tmm)(CO)₂* + CO*", "doubts": ["Some of these results are doubtful; see the notes after them."], "r²SCAN+rVV10": {"reaction_energy_eV": -4.26}, "notes_on_the_results": {"doubts": ["At 250 °C its product mostly falls back.", "Its top has no imaginary vibration among the atoms that were moved, so it's very flat, or needs more of the face to move.", "Its reaction energy is that of a lower form of the product, to which no way was calculated."]}}], "notes_on_the_results": {"doubts": ["The bound molecule has a bond far longer than in the gas (Ru–C, by 61%), so it's only loosely called whole. Its binding, and the barriers that count from it, are those of a molecule that has already opened or partly come apart."]}}, "SiO₂": {"cell": "1.45 nm², 101 atoms before the gas, 1×1 k-points and 540 eV", "whole_molecule": {"held_by": "1 hydrogen bond between its O and the face's H", "shortest_distances_Å": {"its O to the face's H": 2.04}, "bader_charge_of_the_bound_molecule_e": 0.04, "binding_energy_eV": {"r²SCAN+rVV10": -0.86, "rev-vdW-DF2": -0.73, "optB88-vdW": -1.06, "HSE06-D3(BJ)": -0.93, "ωB97M-V": -0.89, "spread": "0.33 eV (38%)"}, "vibrations": "calculated", "desorption": {"log10_prefactor_per_second_at_250_C": 17.6, "log10_rate_constant_per_second": {"r²SCAN+rVV10": [8.8, 10.5, 11.6], "rev-vdW-DF2": [10.3, 11.7, 12.7], "optB88-vdW": [6.3, 8.5, 9.9], "HSE06-D3(BJ)": [7.9, 9.8, 11.0], "ωB97M-V": [8.4, 10.2, 11.4], "spread": [4.0, 3.2, 2.8]}}}, "fastest_reaction_by_r²SCAN+rVV10_at_250_C": {"equation": "O–H* + Ru(tmm)(CO)₃ → O–Ru(CO)₃(tmm·H)*", "doubts": ["Some of these results are doubtful; see the notes after them."], "sort": "addition of the face's O–H to its tmm ligand and its Ru", "lengths_at_its_top_Å": {"O–H, parting": 1.51, "H–C, forming": 1.3, "Ru–O, forming": 3.41}, "bader_charge_of_the_gas's_atoms_at_its_end_e": 0.73, "reaction_energy_eV": {"r²SCAN+rVV10": -1.23, "rev-vdW-DF2": -1.05, "optB88-vdW": -1.39, "HSE06-D3(BJ)": -1.19, "ωB97M-V": -1.33, "spread": "0.34 eV (28%)"}, "vibrations": "calculated", "log10_prefactor_per_second_at_250_C": 12.0, "notes_on_the_results": {"doubts": ["By r²SCAN+rVV10 at 250 °C its product mostly falls back, so its rate rests on the assumed further step, and would be higher if that is quicker.", "Its reaction energy is that of a lower form of the product, to which no way was calculated."]}}, "other_reactions": [{"equation": "Ru(tmm)(CO)₃ → Ru(tmm)(CO)₂* + CO", "doubts": ["Some of these results are doubtful; see the notes after them."], "r²SCAN+rVV10": {"reaction_energy_with_the_by_product_in_the_gas_eV": 0.93}, "notes_on_the_results": {"doubts": ["Its saddle is very loose, or another motion's."]}}]}}, "inhibitor_on_the_clean_surfaces": {"Ru(0001)": {"cell": "1.57 nm², 100 atoms before the gas, 3×3 k-points and 510 eV", "doubts": ["Some of these results are doubtful; see the notes after them."], "whole_molecule": {"held_by": "1 bond between its N and the face's Ru", "shortest_distances_Å": {"its N to the face's Ru": 2.34}, "its_most_stretched_bond": "Si–N, by 5%", "bader_charge_of_the_bound_molecule_e": -0.01, "binding_energy_eV": {"r²SCAN+rVV10": -2.42, "rev-vdW-DF2": -1.87, "optB88-vdW": -2.05, "spread": "0.55 eV (23%)"}, "vibrations": "calculated", "desorption": {"log10_prefactor_per_second_at_250_C": 21.5, "log10_rate_constant_per_second": {"r²SCAN+rVV10": [-8.2, -2.5, 1.4], "rev-vdW-DF2": [-1.7, 2.8, 5.8], "optB88-vdW": [-3.8, 1.0, 4.3], "spread": [6.5, 5.3, 4.4]}}}, "fastest_reaction_by_r²SCAN+rVV10_at_250_C": {"equation": "SiMe₂(nOct)(NMe₂) → C₁₂H₂₈NSi* + H*, by C–H scission", "doubts": ["Some of these results are doubtful; see the notes after them."], "sort": "scission of one of its C–H bonds", "lengths_at_its_top_Å": {"C–H, parting": 1.45}, "bader_charge_of_the_gas's_atoms_at_its_end_e": -0.63, "reaction_energy_eV": {"r²SCAN+rVV10": -2.94, "rev-vdW-DF2": -2.38, "optB88-vdW": -2.39, "spread": "0.56 eV (19%)"}, "vibrations": "calculated", "log10_prefactor_per_second_at_250_C": 12.2, "notes_on_the_results": {"doubts": ["On its path the molecule comes near its periodic image, so the values include that contact.", "Its reaction energy is that of a lower form of the product, to which no way was calculated."]}}, "other_reactions": [{"equation": "SiMe₂(nOct)(NMe₂) → SiMe₂(nOct)* + NMe₂*", "doubts": ["Some of these results are doubtful; see the notes after them."], "r²SCAN+rVV10": {"reaction_energy_eV": -2.94}, "notes_on_the_results": {"doubts": ["No path was found.", "On its path the molecule comes near its periodic image, so the values include that contact.", "Its reaction energy is that of a lower form of the product, to which no way was calculated."]}}], "notes_on_the_results": {"doubts": ["The bound molecule comes within 2.7 Å of its periodic image, so its energy includes that contact."]}}, "SiO₂": {"cell": "2.90 nm², 202 atoms before the gas, 1×1 k-points and 540 eV", "doubts": ["Some of these results are doubtful; see the notes after them."], "whole_molecule": {"held_by": "1 hydrogen bond between its N and the face's H", "shortest_distances_Å": {"its N to the face's H": 1.51}, "its_most_stretched_bond": "Si–N, by 4%", "bader_charge_of_the_bound_molecule_e": 0.14, "binding_energy_eV": {"r²SCAN+rVV10": -1.35, "rev-vdW-DF2": -1.29, "optB88-vdW": -1.67, "HSE06-D3(BJ)": -1.47, "ωB97M-V": -1.33, "spread": "0.38 eV (28%)"}, "vibrations": "calculated", "desorption": {"log10_prefactor_per_second_at_250_C": 20.0, "log10_rate_constant_per_second": {"r²SCAN+rVV10": [4.8, 7.7, 9.7], "rev-vdW-DF2": [5.5, 8.3, 10.1], "optB88-vdW": [1.0, 4.6, 7.1], "HSE06-D3(BJ)": [3.3, 6.5, 8.7], "ωB97M-V": [5.0, 7.9, 9.8], "spread": [4.5, 3.7, 3.0]}}}, "fastest_reaction_by_r²SCAN+rVV10_at_250_C": {"equation": "O–H* + SiMe₂(nOct)(NMe₂) → O–SiMe₂(nOct)* + HNMe₂", "doubts": ["Its top is the highest structure on the lowest way through all that DFT's search calculated, and may be no true saddle.", "Some of these results are doubtful; see the notes after them."], "sort": "exchange of its NMe₂ with the face's O–H", "lengths_at_its_top_Å": {"O–H, parting": 1.89, "H–N, forming": 1.03, "Si–O, forming": 2.22}, "reaction_energy_with_the_by_product_in_the_gas_eV": {"r²SCAN+rVV10": -1.1, "rev-vdW-DF2": -1.0, "optB88-vdW": -1.26, "HSE06-D3(BJ)": -1.2, "ωB97M-V": -1.14, "spread": "0.26 eV (24%)"}, "the_same_with_the_product_settled_to_a_lower_form_which_the_rates_do_not_use_eV": {"r²SCAN+rVV10": -1.21, "rev-vdW-DF2": -1.09, "optB88-vdW": -1.4, "HSE06-D3(BJ)": -1.31, "ωB97M-V": -1.27, "spread": "0.31 eV (26%)"}, "desorption_barrier_of_the_by_product_eV": {"r²SCAN+rVV10": 0.51, "rev-vdW-DF2": 0.46, "optB88-vdW": 0.67, "HSE06-D3(BJ)": 0.49, "ωB97M-V": 0.55, "spread": "0.21 eV (41%)"}, "vibrations": "calculated", "log10_prefactor_per_second_at_250_C": 11.6, "notes_on_the_results": {"doubts": ["An approximate top stands in for its transition state, so its rate is rough."]}}, "notes_on_the_results": {"doubts": ["The bound molecule comes within 2.9 Å of its periodic image, so its energy includes that contact."]}}}, "inhibitor_layers": {"Ru(0001)": {"form": "a layer of SiC₁₂H₂₈N from SiMe₂(nOct)(NMe₂), held by C–Ru and N–Ru bonds (SiMe₂(nOct)(NMe₂) → SiC₁₂H₂₈N* + ½ H₂)", "molecules_in_the_cell": 3, "molecules_per_nm2": 1.9, "height_Å": 9.3, "bonds_to_the_face": {"C–Ru": {"for_each_molecule": 3.0, "mean_Å": 2.22}, "N–Ru": {"for_each_molecule": 1.0, "mean_Å": 2.31}, "Si–Ru": {"for_each_molecule": 0.3, "mean_Å": 2.39}}, "share_of_the_face_hidden_from_above": 0.95, "widest_opening_from_above_Å": 1.7, "widest_opening_with_one_missing_Å": 2.0, "energy_of_adding_the_first_eV": {"r²SCAN+rVV10": -2.52, "rev-vdW-DF2": -2.01, "optB88-vdW": -2.1, "spread": "0.51 eV (20%)"}, "loss_by_heat": {"doubts": ["Only the scission of one of each molecule's Si–C bonds was searched. Its other bonds may part far sooner.", "Some of these results are doubtful; see the notes after them."], "reaction_energy_eV": {"r²SCAN+rVV10": 0.1, "rev-vdW-DF2": 0.1, "optB88-vdW": 0.2, "spread": "0.10 eV (100%)"}, "vibrations": "calculated and estimated", "log10_rate_of_crossing_its_top_per_molecule_per_second": {"r²SCAN+rVV10": [9.7, 10.3, 10.8], "rev-vdW-DF2": [10.0, 10.6, 11.0], "optB88-vdW": [8.9, 9.7, 10.3], "spread": [1.1, 0.9, 0.7]}, "notes_on_the_results": {"doubts": ["By r²SCAN+rVV10 at 250 °C its product mostly falls back, so its rate of crossing is an upper limit on its decomposing by this path.", "In C₁₂H₂₈NSi* → CH₂* + C₁₁H₂₆NSi* nothing was followed to the gas. Its products lie where the path ended, which may be far above their lowest places. So the molecule may decompose nearly as fast as it crosses that top.", "Of the layer's molecules, 1 broke further as it was packed. Only the others were tried, and the best held of those where the better-held half has none."]}}, "notes_on_the_results": {"doubts": ["In the layer with a hole other bonds changed as DFT relaxed it (1 Si–C parted), which its energy includes."]}}, "SiO₂": {"form": "a layer of SiC₁₀H₂₃ from SiMe₂(nOct)(NMe₂), held by Si–O bonds, in place of some of the face's H (SiMe₂(nOct)(NMe₂) + H* → SiC₁₀H₂₃* + C₂H₇N)", "molecules_in_the_cell": 4, "molecules_per_nm2": 2.8, "height_Å": 10.0, "bonds_to_the_face": {"Si–O": {"for_each_molecule": 1.0, "mean_Å": 1.67}}, "share_of_the_face_hidden_from_above": 0.99, "widest_opening_from_above_Å": 0.6, "widest_opening_with_one_missing_Å": 3.1, "face's_protons_left_in_the_cell": {"O–H": 2}, "energy_of_adding_the_first_eV": {"r²SCAN+rVV10": -1.47, "rev-vdW-DF2": -1.38, "optB88-vdW": -1.76, "HSE06-D3(BJ)": -1.64, "ωB97M-V": -1.55, "spread": "0.38 eV (26%)"}, "loss_by_heat": {"equation": "C₁₀H₂₃OSi* + H* → C₁₀H₂₄OSi", "doubts": ["Some of these results are doubtful; see the notes after them."], "reaction_energy_with_the_by_product_in_the_gas_eV": {"r²SCAN+rVV10": 3.26, "rev-vdW-DF2": 3.15, "optB88-vdW": 3.68, "HSE06-D3(BJ)": 3.35, "ωB97M-V": 3.38, "spread": "0.53 eV (16%)"}, "vibrations": "calculated", "log10_rate_per_molecule_per_second": {"r²SCAN+rVV10": [-17.4, -10.2, -5.4], "rev-vdW-DF2": [-16.1, -9.2, -4.6], "optB88-vdW": [-22.4, -14.2, -8.7], "HSE06-D3(BJ)": [-18.4, -11.0, -6.1], "ωB97M-V": [-18.9, -11.4, -6.3], "spread": [6.3, 5.0, 4.1]}, "notes_on_the_results": {"doubts": ["Its saddle is that of one stage of the reaction, and wasn't joined to the reactants and the product, so a higher one may lie on the way.", "The step C₁₀H₂₃OSi* + H* → C₁₀H₂₄OSi uses up a cell's 2 remaining acidic H, so by itself it can take at most 2 of its 4 molecules, and only thins the layer.", "The layer is crowded, in that its weakest molecule gains 0.5 eV less than a lone one in r²SCAN+rVV10. Any one molecule's loss can relieve that, so a fast loss may only thin the layer."]}}, "loss_by_H₂": {"equation": "C₁₀H₂₃Si* + H₂ → C₁₀H₂₄Si + H*", "doubts": ["Some of these results are doubtful; see the notes after them."], "reaction_energy_with_the_by_product_in_the_gas_eV": {"r²SCAN+rVV10": 1.95, "rev-vdW-DF2": 1.89, "optB88-vdW": 2.49, "HSE06-D3(BJ)": 1.96, "ωB97M-V": 2.16, "spread": "0.60 eV (31%)"}, "vibrations": "calculated", "log10_rate_per_molecule_per_second": {"r²SCAN+rVV10": [-25.6, -20.1, -16.3], "rev-vdW-DF2": [-25.0, -19.5, -15.8], "optB88-vdW": [-25.5, -20.0, -16.2], "HSE06-D3(BJ)": [-25.8, -20.2, -16.4], "ωB97M-V": [-26.9, -21.1, -17.2], "spread": [1.9, 1.6, 1.4]}, "notes_on_the_results": {"doubts": ["On its path the molecule comes near its periodic image, so the values include that contact.", "The layer is crowded, in that its weakest molecule gains 0.5 eV less than a lone one in r²SCAN+rVV10. Any one molecule's loss can relieve that, so a fast loss may only thin the layer."]}}}}, "precursor_on_a_full_layer": {"Ru(0001)": {"note": "These take the layer as given, though r²SCAN+rVV10 doesn't show it to stay at 150 or 250 or 350 °C.", "cell": "1.57 nm², with 226 atoms in the slab and its layer, 2×2 k-points and a cutoff of 540 eV", "not_searched": ["No attack on the inhibitor was searched, since none of the usual sorts suits it and this precursor."], "whole_molecule": {"held_by": "no bond or hydrogen bond, going by distances", "shortest_distances_Å": {"its O to an inhibitor's H": 2.47}, "height_of_its_Ru_above_the_undisturbed_layer's_highest_heavy_atom_Å": -5.1, "bader_charge_of_the_bound_molecule_e": -0.1, "binding_energy_eV": {"r²SCAN+rVV10": -1.01, "rev-vdW-DF2": -0.83, "optB88-vdW": -1.17, "spread": "0.34 eV (34%)"}, "vibrations": "estimated", "desorption": {"log10_prefactor_per_second_at_250_C": 17.6, "log10_rate_constant_per_second": {"r²SCAN+rVV10": [6.9, 8.9, 10.3], "rev-vdW-DF2": [9.0, 10.6, 11.7], "optB88-vdW": [4.9, 7.3, 9.0], "spread": [4.1, 3.3, 2.7]}}}, "other_reactions": [{"equation": "Ru(tmm)(CO)₃ → C₇H₅O₃Ru* + H*, by C–H scission", "doubts": ["Its product was made from a whole precursor that had reached the metal, by moving one H atom, and no path to that form was searched.", "Some of these results are doubtful; see the notes after them."], "notes_on_the_results": {"doubts": ["Its saddle wasn't followed down to the reactants and the products."]}}], "notes_on_the_results": {"doubts": ["The whole precursor binds more strongly once it has entered between the inhibitors, which is listed as a reaction."]}}, "SiO₂": {"cell": "1.45 nm², with 233 atoms in the slab and its layer, 1×1 k-points and a cutoff of 540 eV", "not_searched": ["No attack on the inhibitor was searched, since none of the usual sorts suits it and this precursor."], "whole_molecule": {"held_by": "no bond or hydrogen bond, going by distances", "shortest_distances_Å": {"its H to an inhibitor's H": 2.16}, "height_of_its_Ru_above_the_undisturbed_layer's_highest_heavy_atom_Å": -4.1, "bader_charge_of_the_bound_molecule_e": -0.02, "binding_energy_eV": {"r²SCAN+rVV10": -0.75, "rev-vdW-DF2": -0.69, "optB88-vdW": -1.05, "HSE06-D3(BJ)": -0.74, "ωB97M-V": -0.86, "spread": "0.36 eV (48%)"}, "vibrations": "estimated", "desorption": {"log10_prefactor_per_second_at_250_C": 17.6, "log10_rate_constant_per_second": {"r²SCAN+rVV10": [9.9, 11.4, 12.4], "rev-vdW-DF2": [10.6, 12.0, 12.9], "optB88-vdW": [6.4, 8.5, 10.0], "HSE06-D3(BJ)": [10.0, 11.5, 12.4], "ωB97M-V": [8.6, 10.3, 11.5], "spread": [4.2, 3.5, 2.9]}}}}}, "precursor_on_a_layer_with_one_molecule_missing": {"Ru(0001)": {"note": "These take the layer as given, though r²SCAN+rVV10 doesn't show it to stay at 150 or 250 or 350 °C.", "cell": "1.57 nm², with 184 atoms in the slab and its layer, 2×2 k-points and a cutoff of 540 eV", "not_searched": ["No attack on the inhibitor was searched, since none of the usual sorts suits it and this precursor."], "whole_molecule": {"held_by": "no bond or hydrogen bond, going by distances", "shortest_distances_Å": {"its C to an inhibitor's H": 2.7}, "height_of_its_Ru_above_the_undisturbed_layer's_highest_heavy_atom_Å": 1.6, "bader_charge_of_the_bound_molecule_e": -0.02, "binding_energy_eV": {"r²SCAN+rVV10": -0.5, "rev-vdW-DF2": -0.35, "optB88-vdW": -0.57, "spread": "0.22 eV (44%)"}, "vibrations": "estimated", "desorption": {"log10_rate_constant_per_second": {"r²SCAN+rVV10": [12.9, "at once", "at once"], "rev-vdW-DF2": ["at once", "at once", "at once"], "optB88-vdW": [12.1, "at once", "at once"]}}}, "notes_on_the_results": {"doubts": ["The whole precursor binds more strongly once it has entered between the inhibitors, which is listed as a reaction.", "The search met a form of the layer that lies 0.23 eV below the one that it was given, and its energies count from that."]}}, "SiO₂": {"cell": "1.45 nm², with 200 atoms in the slab and its layer, 1×1 k-points and a cutoff of 540 eV", "not_searched": ["No attack on the inhibitor was searched, since none of the usual sorts suits it and this precursor."], "whole_molecule": {"held_by": "no bond or hydrogen bond, going by distances", "shortest_distances_Å": {"its H to an inhibitor's H": 2.24}, "height_of_its_Ru_above_the_undisturbed_layer's_highest_heavy_atom_Å": -2.4, "bader_charge_of_the_bound_molecule_e": -0.02, "binding_energy_eV": {"r²SCAN+rVV10": -0.71, "rev-vdW-DF2": -0.62, "optB88-vdW": -0.95, "HSE06-D3(BJ)": -0.66, "ωB97M-V": -0.78, "spread": "0.33 eV (46%)"}, "vibrations": "estimated", "desorption": {"log10_prefactor_per_second_at_250_C": 17.6, "log10_rate_constant_per_second": {"r²SCAN+rVV10": [10.5, 11.8, 12.7], "rev-vdW-DF2": [11.4, 12.6, "at once"], "optB88-vdW": [7.6, 9.5, 10.8], "HSE06-D3(BJ)": [11.0, 12.3, 13.1], "ωB97M-V": [9.6, 11.1, 12.1], "spread": [3.8, 3.1, null]}}}, "fastest_reaction_by_r²SCAN+rVV10_at_250_C": {"equation": "O–H* + Ru(tmm)(CO)₃ → O–Ru(CO)₃(tmm·H)*", "sort": "addition of the face's O–H to its tmm ligand and its Ru", "lengths_at_its_top_Å": {"O–H, parting": 1.71, "H–C, forming": 1.17, "Ru–O, forming": 3.11}, "reaction_energy_eV": {"r²SCAN+rVV10": -0.39, "rev-vdW-DF2": -0.27, "optB88-vdW": -0.66, "HSE06-D3(BJ)": -0.35, "ωB97M-V": -0.52, "spread": "0.39 eV (100%)"}, "vibrations": "calculated and estimated", "log10_prefactor_per_second_at_250_C": 12.0, "notes_on_the_results": {"doubts": ["The search met a form of the layer that lies 0.50 eV below the one that it was given, and its energies count from that."]}}, "other_reactions": [{"equation": "Ru(tmm)(CO)₃ → Ru(tmm)(CO)₂* + CO", "doubts": ["Some of these results are doubtful; see the notes after them."], "r²SCAN+rVV10": {"reaction_energy_with_the_by_product_in_the_gas_eV": 1.1}, "notes_on_the_results": {"doubts": ["Its saddle wasn't followed down to the reactants and the products.", "The search met a form of the layer that lies 0.50 eV below the one that it was given, and its energies count from that."]}}], "notes_on_the_results": {"doubts": ["The search met a form of the layer that lies 0.50 eV below the one that it was given, and its energies count from that."]}}}, "comparison": {"about": "These are calculated steps on ideal slabs, and no forecast of whether or where a film grows, even where the methods agree. A rule that we built on such steps called 22 of 50 published cases of selective deposition rightly (44%), where always saying “no selectivity” gets 25. What follows comes from the same states as the rates above. The precursor's uptake is how often an empty site gains it for at least a second. Where the bound molecule stays that long, every collision is assumed to count, less any that a calculated saddle before that state turns back. Otherwise it's the collisions times the chance of its likeliest reaction that leaves its central atom there. It has a range where a product can fall back or carry that atom off, or where the whole molecule, if it ignored its neighbours, would fill most sites but leaves within a second, as the further step that uses that state up takes a second or no time. Where r²SCAN+rVV10 has a by-product leave within that second, its calculated exit is the further step, and gives no range. By our own criterion the inhibitor stays where a lone molecule takes the layer's form within 100 s at 100 Pa, and then can't return to the gas within a second. A form that loses an H to a metal, or an acidic one to a bare metallic nitride's N or a metal's adsorbed O (whose hop to the metal is assumed), stays instead unless it's over 0.2 eV uphill in free energy, with that H adsorbed or gone as H₂ at 0.1 Pa, and always where we lack the H's energy. The layer is then taken to be complete, unless heat removes one of its molecules, or takes one over the top of a scission on a metal (other than a β hydrogen's), within a second, which may only thin it, and the precursor then has no rate. Nor has it where a form that wouldn't last crosses such a top, or loses one of two fragments other than H, sooner than it returns to the gas. Otherwise, where no form stays the surface is taken to be clean, though a few molecules may still break there, and where only another form does, whose layer wasn't calculated, the precursor has no rate. A layer is full by our own cut-off on what a further molecule gains, and a missing molecule's site is as it was before the inhibitor came. Further bonds, cross-links and reactions of a molecule's leftover ligands are left out, and only a few sorts of loss were searched. A form that has given off a by-product is assumed not to return, though on a hydroxylated oxide it might, by taking a neighbouring OH's proton.", "the_inhibitor's_fate": {"Ru(0001)": {"note": "These leave out a possible way of decomposing, which wasn't searched.", "r²SCAN+rVV10": ["thins or decomposes", "thins or decomposes", "thins or decomposes"], "rev-vdW-DF2": ["thins or decomposes", "thins or decomposes", "thins or decomposes"], "optB88-vdW": ["thins or decomposes", "thins or decomposes", "thins or decomposes"]}, "SiO₂": {"r²SCAN+rVV10": ["stays", "stays", "stays"], "rev-vdW-DF2": ["stays", "stays", "stays"], "optB88-vdW": ["stays", "stays", "stays"], "HSE06-D3(BJ)": ["stays", "stays", "stays"], "ωB97M-V": ["stays", "stays", "stays"]}}, "log10_of_the_precursor's_uptake_on_Ru(0001)_over_that_on_SiO₂": {"without the inhibitor": {"r²SCAN+rVV10": [7.6, 8.0, "7.0 to 9.6"], "rev-vdW-DF2": [8.5, "7.9 to 9.6", "7.5 to 11.0"], "optB88-vdW": [4.5, "4.7 to 6.4", "4.8 to 8.3"], "spread": [4.0, 3.3, 2.7]}}, "at_250_C": {"the inhibitor": "By r²SCAN+rVV10, on Ru(0001) the inhibitor thins or decomposes, and on SiO₂ it stays. On Ru(0001) heat breaks up a better-held molecule of the layer in very roughly 10^-10 s (C₁₂H₂₈NSi* → CH₂* + C₁₁H₂₆NSi*, +0.1 eV), though its fragments may rejoin. What that leaves can differ from the calculated gap. On Ru(0001) 1 of the layer's 3 molecules broke further as it was packed. On SiO₂ the inhibitor's own barrier is rough, as its top is no saddle. On SiO₂ one more molecule would still lower the free energy, by up to 0.5 eV, so a real layer may be denser, and may block better.", "without the inhibitor": "By r²SCAN+rVV10, on Ru(0001) the precursor binds by 4.2 eV and stays, and is assumed to be taken up at every collision, which is an upper limit, as any barrier on its way in is left out. On Ru(0001) its bound state already has a bond far longer than in the gas, and so is partly reacted. On SiO₂ the precursor is taken up by reacting (O–H* + Ru(tmm)(CO)₃ → O–Ru(CO)₃(tmm·H)*), at about 10^-4 s⁻¹. Its calculated uptake is at least tenfold faster on Ru(0001) by all 3 methods."}}, "run_times": {"about": "Measured hours of all the calculations that this pair draws on, most of which other records share. A card is a GPU.", "programs": ["dft", "dft", "PET-MAD-S 1.6.0", "dft-python", "simple-dftd3 1.7"], "r²SCAN+rVV10": {"core_hours": 4694.09}, "rev-vdW-DF2": {"core_hours": 402.09}, "optB88-vdW": {"core_hours": 347.78}, "HSE06-D3(BJ)": {"core_hours": 117.56, "card_hours": 0.06}, "ωB97M-V": {"core_hours": 431.65, "card_hours": 0.14}, "searches, and other runs": {"core_hours": 1216.0, "card_hours": 0.34}}}